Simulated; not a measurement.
{"formula": "LaCr(AsO4)2", "space_group": "P-3m1", "property": "relaxed structure and formation energy", "method": {"name": "r²SCAN+U (U = 1 eV on Cr)", "program": "dft", "known_error": "On oxides and halides with a U in our tests, it missed measured formation enthalpies by 0.03 eV per atom and volumes by 1% on average. Its competing phases and elements may have used one too. Put on one zero, their energies agreed within 0.13 meV per atom in nine of ten, but about one magnetic run in fifty ended in another state."}, "notes": ["A learned potential took the relaxation's first steps, and DFT finished it. No distortion of lower symmetry was looked for, except any that an order of spins or orbitals brings, so the crystal may be unstable against one.", "The hull is built from a list of measured and predicted phases of these elements, in the same method. Most of those were relaxed by a learned potential and then loosely by DFT, which in a few left the potential's cell as it was.", "The energies of the metals with a U, and of O₂, F₂ and Cl₂, each have a shift that is fitted to measured formation enthalpies.", "A label such as O1 counts that element's sites, in the structure's order.", "Our list of phases has no other structure of this formula, so none was compared.", "Its gap is called direct or indirect in the zone of the magnetic cell, which is twice as large as the crystal's primitive cell and folds its bands.", "In our tests on oxides, the gap in r²SCAN with a U missed measured ones by 0.5 eV on average, and was about as often too wide as too narrow.", "r²SCAN+U can choose the wrong magnetic order, or give one to a crystal that really has none."], "values": {"formation_energy_eV_per_atom": -2.181, "energy_above_hull_meV_per_atom": 90, "band_gap_eV": 3.26, "gap_is_direct": true, "least_direct_gap_eV": 3.26, "density_g_per_cm3": 4.66, "volume_Å3_per_atom": 13.93, "magnetic_order": "antiferromagnetic", "kind_of_order_is_decided_in_this_method": true, "net_moment_μB_per_formula_unit": 0.0, "dimensions_of_bonding": 3, "is_polar": false, "nearest_neighbours_Å": {"As–O": 1.67, "Cr–O": 1.96, "La–O": 2.56}, "neighbours": {"La": "12 O (6 at 2.56 and 6 at 3.08 Å)", "Cr": "6 O at 1.96 Å [CrO₆ octahedron, angles 81 to 99°]", "As": "4 O (1 at 1.67 and 3 at 1.68 Å) [AsO₄ tetrahedron]", "O1": "1 As at 1.67 Å and 3 La at 3.08 Å", "O2": "1 As at 1.68 Å, 1 Cr at 1.96 Å (As–O–Cr 155°) and 1 La at 2.56 Å"}, "shortest_distances_of_other_pairs_Å": {"La–Cr": 3.39}, "lowest_mixture_of_other_formulas": [{"formula": "LaAsO4", "space_group": "P2_1/c", "share_of_atoms": 0.5, "formation_energy_eV_per_atom": -2.706, "structure_is_from": "the Materials Project"}, {"formula": "CrAsO4", "space_group": "Pbcn", "share_of_atoms": 0.5, "formation_energy_eV_per_atom": -1.836, "structure_is_from": "our own calculations"}], "energy_above_that_mixture_meV_per_atom": 90}, "structure": {"cell": {"a": 5.335, "c": 6.779}, "sites": [["La", "1a", 0, 0, 0], ["Cr", "1b", 0, 0, 0.5], ["As", "2d", "1/3", "2/3", 0.2378], ["O", "2d", "1/3", "2/3", 0.9915], ["O", "6i", 0.1593, 0.8407, 0.3086]], "relaxed_in": "r²SCAN+U (U = 1 eV on Cr)", "before_relaxation": {"source": "a calculated one from the Alexandria database", "space_group": "P-3m1", "cell": {"a": 5.418, "c": 6.866}, "sites": [["La", "1a", 0, 0, 0], ["Cr", "1b", 0, 0, 0.5], ["As", "2d", "1/3", "2/3", 0.235], ["O", "2d", "1/3", "2/3", 0.9881], ["O", "6i", 0.158, 0.842, 0.3051]]}}, "notes_on_the_results": {"notes": ["Through its 12 O, La shares faces with 2 Cr, and edges with 6 La and 6 As. Through its 6 O, Cr shares faces with 2 La, and corners with 6 As. Through its 4 O, As shares edges with 3 La, and corners with 3 Cr.", "The formation energy is relative to double hcp La, Cr's fitted energy, black As (not its usual form) and O₂'s fitted energy.", "Occupations of the d shells' natural orbitals, out of 1 for each spin, with U = 1 eV on Cr: Cr, majority 0.97 × 3, 0.28 × 2 and minority 0.22 × 2, 0.09 × 3."]}, "run_times": {"relaxation_and_ground_state": ["The learned potential PET-OMat, first guess at the structure, which DFT may not use (12 atoms): 8 s on 4 vCPUs (Intel Xeon).", "r²SCAN+U single point, 4 runs (spin-polarised): from 6 s (12 atoms, 72 k-points) to 23 s (12 atoms, 288 k-points) on 4 vCPUs (AMD EPYC), summing to 50 s.", "r²SCAN+U single point, 3 runs (24 atoms, spin-polarised): from 7 s (36 k-points, light settings) to 19 s (144 k-points) on 16 vCPUs (AMD EPYC), summing to 34 s.", "r²SCAN+U relaxation (12 atoms, 72 k-points, spin-polarised, 6 steps): 8 s on 16 vCPUs (AMD EPYC).", "r²SCAN+U single point (12 atoms, 72 k-points, light settings): 6 s on 4 vCPUs (AMD EPYC).", "r²SCAN+U single point with band energies, 3 runs (24 atoms, 144 k-points, spin-polarised): from 20 s (bands at 25 k-points) to 33 s (bands at 90 k-points) on 16 vCPUs (AMD EPYC), summing to 79 s.", "Together these used 37 vCPU-minutes."]}}